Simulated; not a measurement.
{"material": "amorphous Mg₀.₇Ti₀.₃O₀.₉₅N₀.₂₄ on GaN", "family": "amorphous insulators on GaN and silicon carbide", "design": {"channel": "GaN", "host": "Mg", "guest": "Ti", "share": 0.3, "nitrogen": 0.2}, "what": "one cell of amorphous Mg₀.₇Ti₀.₃O₀.₉₅N₀.₂₄", "formula": "Mg40Ti17N14O53", "method": "Quenched from the melt with the learned potential PET-MAD, which also gave the vibrations, and relaxed with its cell in r²SCAN (our DFT code). The gap with vibrations is from one snapshot, so its difference from the gap at rest is noisy. A gap is at Γ. It passes over one filled level for every 20 anions, and up to as many empty ones that are spread over fewer than ten atoms. The optical permittivity is from r²SCAN in VASP.", "check_against_measurements": {"summary": "Barriers for holes were compared with 18 photoemission values from three groups, mostly of simple oxides on GaN. A change of insulator within one group's values was 0.63 eV off, against 1.03 eV for predicting no change, but among the metal oxides alone it was hardly better than predicting no change. Barriers for electrons failed the same check (1.6 eV off, no better than no change), and oxynitrides, the interface's own dipole and the other properties are unchecked.", "properties": {"barrier for holes": {"bar": "missed, with an error in a change of 0.63 eV, where 0.5 was allowed and predicting no change gives 1.03", "least_change_taken_as_resolved": "0.65 eV"}}, "failed": {"barrier for electrons": "an error in a change of 1.63 eV, against a bar of 0.50 and 1.60 for predicting no change"}}, "known_limit": "Against 12 measured cases on GaN and SiC, ten of this method's conduction edges were within about 0.8 eV, as often high as low. MgO's was about 3 eV too low, and that of an oxide of Al and Ti 1.5 eV too high. So a change in the barrier for electrons between insulators was no better than predicting none.", "caveats": ["By our own rule, a cell is partly crystallised if its cations' strongest Bragg peak is over half a perfect crystal's. Glassy ones have 0.15 to 0.4 of it, and some lie between.", "The hybrid's gaps of these glasses can miss those of real films by about 2 eV either way. Silica's is 9.9 eV against a measured 8.9 (Afanas'ev and Stesmans, 2000), and MgO's barriers on GaN are 2.3 eV for holes and 0.1 for electrons, against a measured 1.2 and 2.8 (Supardan and colleagues, 2019)."], "quench_ps": 14.1, "partly_crystallised": false, "density_g_cm3": 3.072, "optical_permittivity_zz": 3.891, "gap_ev": {"r2scan": 3.232, "hse06": 3.867, "dielectric_dependent_pbe0": 4.686, "dielectric_dependent_pbe0_with_vibrations": 4.854}, "cations": {"Mg": {"anions_around": 4.65, "median_bond_angstrom": 2.038}, "Ti": {"anions_around": 4.941, "median_bond_angstrom": 1.924}}, "largest_force_left_ev_angstrom": 0.035, "structure_from_learned_potential": {"lattice_angstrom": [[11.51, 0.0, 0.0], [0.0, 11.51, 0.0], [0.0, 0.0, 11.51]], "sites_fractional": [["O", 0.4567, 0.561, 0.364], ["Ti", 0.9487, 0.9813, 0.1326], ["O", 0.9952, 0.2942, 0.5228], ["N", 0.6822, 0.9675, 0.8504], ["Mg", 0.2881, 0.3678, 0.5151], ["O", 0.5324, 0.1718, 0.2709], ["Mg", 0.7233, 0.8061, 0.7373], ["O", 0.9524, 0.0864, 0.7457], ["Mg", 0.282, 0.7223, 0.0606], ["O", 0.6907, 0.9128, 0.5981], ["O", 0.2462, 0.2116, 0.4313], ["O", 0.8288, 0.7306, 0.9619], ["Mg", 0.6475, 0.8098, 0.4639], ["N", 0.123, 0.1734, 0.8944], ["Mg", 0.6113, 0.2576, 0.3994], ["O", 0.6125, 0.1343, 0.5584], ["Mg", 0.4718, 0.0375, 0.3502], ["Mg", 0.358, 0.9014, 0.8295], ["Mg", 0.1873, 0.0774, 0.238], ["Mg", 0.0371, 0.9272, 0.6823], ["Ti", 0.2614, 0.0963, 0.5355], ["Ti", 0.5395, 0.4757, 0.4706], ["Mg", 0.1079, 0.772, 0.4686], ["Mg", 0.4927, 0.2285, 0.6361], ["Ti", 0.9774, 0.7846, 0.9], ["Mg", 0.398, 0.967, 0.0594], ["Ti", 0.1355, 0.0183, 0.9412], ["O", 0.8911, 0.8549, 0.7586], ["Mg", 0.7244, 0.3007, 0.8239], ["O", 0.0239, 0.365, 0.2816], ["O", 0.8913, 0.365, 0.776], ["Mg", 0.9475, 0.427, 0.146], ["O", 0.3384, 0.5286, 0.5871], ["N", 0.1833, 0.4466, 0.0631], ["Ti", 0.7299, 0.4913, 0.2616], ["O", 0.4781, 0.1151, 0.0049], ["Mg", 0.3003, 0.6035, 0.414], ["Mg", 0.8607, 0.5297, 0.8563], ["O", 0.0874, 0.7717, 0.6302], ["O", 0.1116, 0.0391, 0.5646], ["Ti", 0.8486, 0.0047, 0.8374], ["O", 0.6357, 0.9569, 0.3676], ["Mg", 0.8875, 0.2251, 0.3021], ["Mg", 0.4429, 0.6772, 0.8892], ["N", 0.3061, 0.7317, 0.2361], ["O", 0.6165, 0.5475, 0.1652], ["O", 0.803, 0.1581, 0.905], ["N", 0.6002, 0.5458, 0.6031], ["O", 0.462, 0.5359, 0.7885], ["O", 0.0528, 0.6688, 0.3406], ["N", 0.2424, 0.57, 0.8619], ["Mg", 0.901, 0.6687, 0.1014], ["Ti", 0.8114, 0.242, 0.0687], ["O", 0.3269, 0.1845, 0.6516], ["O", 0.8754, 0.0432, 0.515], ["N", 0.9118, 0.9511, 0.9746], ["O", 0.3569, 0.9865, 0.2276], ["Ti", 0.634, 0.5695, 0.7604], ["N", 0.089, 0.7146, 0.0386], ["Ti", 0.2984, 0.8593, 0.331], ["N", 0.1044, 0.9946, 0.1044], ["Mg", 0.4594, 0.615, 0.2039], ["Mg", 0.6787, 0.071, 0.2369], ["Ti", 0.3031, 0.4778, 0.7443], ["O", 0.1138, 0.8812, 0.8378], ["Mg", 0.1774, 0.7199, 0.7606], ["Ti", 0.0907, 0.5728, 0.962], ["N", 0.014, 0.6428, 0.8249], ["Mg", 0.7416, 0.8678, 0.0054], ["O", 0.3372, 0.3492, 0.849], ["O", 0.4011, 0.5928, 0.0423], ["O", 0.4379, 0.9652, 0.6962], ["O", 0.7526, 0.6871, 0.4127], ["N", 0.6816, 0.4295, 0.405], ["O", 0.5891, 0.7173, 0.8022], ["O", 0.2897, 0.0118, 0.9345], ["Ti", 0.3856, 0.8606, 0.5826], ["O", 0.0278, 0.1183, 0.3143], ["Mg", 0.0015, 0.4101, 0.6433], ["Mg", 0.0902, 0.256, 0.3947], ["Mg", 0.7699, 0.5541, 0.531], ["Mg", 0.1978, 0.3913, 0.2344], ["O", 0.5017, 0.7729, 0.5366], ["N", 0.9099, 0.8318, 0.2068], ["O", 0.1805, 0.3844, 0.6776], ["Mg", 0.0321, 0.5043, 0.396], ["Mg", 0.2239, 0.2427, 0.7745], ["O", 0.7871, 0.6289, 0.7141], ["Mg", 0.0051, 0.9859, 0.4167], ["O", 0.3966, 0.817, 0.974], ["N", 0.7798, 0.3571, 0.178], ["Mg", 0.9472, 0.6809, 0.6574], ["O", 0.2799, 0.7638, 0.4749], ["O", 0.2454, 0.2315, 0.1769], ["O", 0.4708, 0.3307, 0.4998], ["Mg", 0.9696, 0.1513, 0.595], ["Mg", 0.4702, 0.2598, 0.9104], ["O", 0.7475, 0.1605, 0.3712], ["Mg", 0.1358, 0.2626, 0.0437], ["O", 0.1445, 0.9014, 0.3356], ["N", 0.3561, 0.9811, 0.4684], ["Ti", 0.3233, 0.4611, 0.9879], ["O", 0.9424, 0.8303, 0.4569], ["O", 0.9455, 0.5445, 0.5451], ["Ti", 0.633, 0.0881, 0.9582], ["O", 0.6527, 0.991, 0.0839], ["Mg", 0.6138, 0.4246, 0.0441], ["Ti", 0.7225, 0.0412, 0.4869], ["Ti", 0.8949, 0.7346, 0.343], ["O", 0.4458, 0.3614, 0.0509], ["Mg", 0.4513, 0.645, 0.6418], ["O", 0.9599, 0.2857, 0.0348], ["O", 0.6875, 0.4655, 0.8792], ["Mg", 0.5951, 0.0234, 0.7007], ["Mg", 0.0988, 0.7838, 0.2081], ["O", 0.872, 0.5734, 0.2427], ["O", 0.3395, 0.7634, 0.7213], ["O", 0.6543, 0.2596, 0.0028], ["Mg", 0.4195, 0.2183, 0.1516], ["O", 0.5768, 0.2051, 0.7861], ["O", 0.8366, 0.1137, 0.1622], ["O", 0.2069, 0.4599, 0.3904], ["O", 0.9405, 0.5223, 0.01], ["Mg", 0.963, 0.2314, 0.8604]]}, "structure_after_r2scan": {"lattice_angstrom": [[11.515, 0.009, 0.124], [0.009, 11.458, 0.129], [0.124, 0.129, 11.597]], "sites_fractional": [["O", 0.4584, 0.5597, 0.363], ["Ti", 0.9534, 0.9798, 0.1274], ["O", 0.0018, 0.3016, 0.523], ["N", 0.6844, 0.9695, 0.8538], ["Mg", 0.2939, 0.3602, 0.5199], ["O", 0.5359, 0.1717, 0.2731], ["Mg", 0.7264, 0.8069, 0.7453], ["O", 0.955, 0.0933, 0.7455], ["Mg", 0.278, 0.7183, 0.0567], ["O", 0.6903, 0.9082, 0.6031], ["O", 0.2538, 0.209, 0.4322], ["O", 0.8294, 0.7346, 0.9624], ["Mg", 0.6495, 0.8101, 0.4695], ["N", 0.1185, 0.1816, 0.8941], ["Mg", 0.6124, 0.2564, 0.4006], ["O", 0.6167, 0.1325, 0.5687], ["Mg", 0.474, 0.0309, 0.3436], ["Mg", 0.3318, 0.9021, 0.8199], ["Mg", 0.1871, 0.0775, 0.2409], ["Mg", 0.0397, 0.9295, 0.6823], ["Ti", 0.2698, 0.0951, 0.5371], ["Ti", 0.5412, 0.4763, 0.4726], ["Mg", 0.105, 0.7668, 0.465], ["Mg", 0.4987, 0.2312, 0.6422], ["Ti", 0.9791, 0.7865, 0.8985], ["Mg", 0.3814, 0.9696, 0.0493], ["Ti", 0.134, 0.0272, 0.9353], ["O", 0.8943, 0.8603, 0.7609], ["Mg", 0.7216, 0.3034, 0.8305], ["O", 0.0284, 0.3674, 0.2815], ["O", 0.8884, 0.371, 0.7788], ["Mg", 0.9488, 0.4265, 0.1476], ["O", 0.3453, 0.5242, 0.5857], ["N", 0.1814, 0.4488, 0.0624], ["Ti", 0.7282, 0.4841, 0.2564], ["O", 0.4792, 0.1115, 0.0121], ["Mg", 0.3029, 0.5962, 0.4204], ["Mg", 0.858, 0.533, 0.8585], ["O", 0.0848, 0.7739, 0.626], ["O", 0.1181, 0.0412, 0.5669], ["Ti", 0.8498, 0.0103, 0.8367], ["O", 0.6384, 0.958, 0.3738], ["Mg", 0.894, 0.2241, 0.3056], ["Mg", 0.4375, 0.6831, 0.8824], ["N", 0.3015, 0.7291, 0.2306], ["O", 0.6123, 0.5364, 0.1607], ["O", 0.8038, 0.1603, 0.9073], ["N", 0.6041, 0.5407, 0.6058], ["O", 0.4593, 0.5366, 0.7897], ["O", 0.0494, 0.6614, 0.3417], ["N", 0.2381, 0.5685, 0.8599], ["Mg", 0.8999, 0.6692, 0.1], ["Ti", 0.8137, 0.2385, 0.0753], ["O", 0.3295, 0.1946, 0.6478], ["O", 0.8788, 0.0425, 0.5224], ["N", 0.9199, 0.9547, 0.9716], ["O", 0.3568, 0.9849, 0.2224], ["Ti", 0.6324, 0.5699, 0.7609], ["N", 0.0874, 0.7139, 0.0357], ["Ti", 0.296, 0.8553, 0.3245], ["N", 0.108, 0.0102, 0.0997], ["Mg", 0.4569, 0.6087, 0.2007], ["Mg", 0.6859, 0.0725, 0.2433], ["Ti", 0.3013, 0.4775, 0.744], ["O", 0.124, 0.8848, 0.8316], ["Mg", 0.1736, 0.717, 0.7547], ["Ti", 0.0884, 0.5719, 0.961], ["N", 0.0129, 0.6465, 0.8248], ["Mg", 0.7485, 0.8735, 0.0111], ["O", 0.3313, 0.3481, 0.8476], ["O", 0.4, 0.5925, 0.0381], ["O", 0.424, 0.9654, 0.6875], ["O", 0.7535, 0.6893, 0.4159], ["N", 0.6827, 0.4311, 0.4045], ["O", 0.5835, 0.7194, 0.7939], ["O", 0.2903, 0.0295, 0.9187], ["Ti", 0.3806, 0.8558, 0.5755], ["O", 0.0357, 0.1229, 0.3254], ["Mg", 0.0004, 0.4122, 0.6464], ["Mg", 0.0998, 0.2605, 0.3962], ["Mg", 0.7706, 0.5529, 0.5284], ["Mg", 0.2005, 0.3947, 0.233], ["O", 0.4997, 0.7701, 0.5323], ["N", 0.9135, 0.8284, 0.2023], ["O", 0.1775, 0.3892, 0.6796], ["Mg", 0.0333, 0.4963, 0.4032], ["Mg", 0.2216, 0.2441, 0.7707], ["O", 0.7859, 0.6333, 0.7196], ["Mg", 0.0083, 0.986, 0.4204], ["O", 0.3798, 0.8203, 0.9637], ["N", 0.7866, 0.3473, 0.1888], ["Mg", 0.9441, 0.6834, 0.6574], ["O", 0.2777, 0.7591, 0.4693], ["O", 0.2468, 0.2327, 0.1791], ["O", 0.4769, 0.3291, 0.5008], ["Mg", 0.9749, 0.154, 0.5919], ["Mg", 0.4536, 0.2486, 0.9101], ["O", 0.7511, 0.1603, 0.3766], ["Mg", 0.1345, 0.2595, 0.0482], ["O", 0.1427, 0.8978, 0.3289], ["N", 0.3544, 0.9773, 0.4611], ["Ti", 0.321, 0.4618, 0.9843], ["O", 0.9421, 0.8299, 0.4499], ["O", 0.9444, 0.5467, 0.5483], ["Ti", 0.6344, 0.0917, 0.9618], ["O", 0.6658, 0.9999, 0.0883], ["Mg", 0.6018, 0.4237, 0.0361], ["Ti", 0.7253, 0.041, 0.4934], ["Ti", 0.8939, 0.7327, 0.3417], ["O", 0.4396, 0.3562, 0.045], ["Mg", 0.4543, 0.6432, 0.6427], ["O", 0.9595, 0.2875, 0.0363], ["O", 0.685, 0.4675, 0.8815], ["Mg", 0.5872, 0.0112, 0.7035], ["Mg", 0.1009, 0.7719, 0.2097], ["O", 0.865, 0.5731, 0.2392], ["O", 0.3353, 0.7584, 0.7155], ["O", 0.6587, 0.2598, 0.0128], ["Mg", 0.422, 0.2141, 0.1545], ["O", 0.5742, 0.2103, 0.7949], ["O", 0.8485, 0.1094, 0.1703], ["O", 0.2096, 0.4526, 0.3941], ["O", 0.9377, 0.5226, 0.0105], ["Mg", 0.9595, 0.2375, 0.8623]]}, "run_times": ["r²SCAN and HSE06 on the channel's crystal in our DFT code (4 atoms): 11 s on 16 vCPUs (Intel Xeon).", "melt, quench and vibrations of the glass with PET-MAD, 6 runs (124 atoms): 2,219 to 3,996 s each on 4 vCPUs (AMD EPYC).", "r²SCAN relaxation of the glass in our DFT code, 6 runs (124 atoms): 152 to 755 s each on 16 vCPUs (AMD EPYC, Intel Xeon).", "levels of the glass in our DFT code, once with HSE06 and twice with dielectric-dependent PBE0, 6 runs (124 atoms): 369 to 1,264 s each on 16 vCPUs (AMD EPYC, Intel Xeon).", "melt and quench of the insulator on the channel with PET-MAD, 10 runs (307 atoms): 850 to 2,741 s each on 16 vCPUs (AMD EPYC, Intel Xeon).", "r²SCAN relaxation of the stack in our DFT code, 10 runs (397 atoms): 374 to 1,146 s each on 16 vCPUs (Intel Xeon)."]}